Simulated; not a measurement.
{"formula": "LaH3", "space_group": "Fm-3m", "property": "Seebeck coefficient against doping and temperature", "of": {"carriers": "holes"}, "method": {"name": "Boltzmann equation at a constant relaxation time, on r²SCAN's bands with spin–orbit coupling", "program": "The DFT code and BoltzTraP2 26.3.1", "known_error": "In our tests on six undoped semimetals at 300 K, it had the wrong sign in four, and missed the measured coefficients by 9 to 177 μV/K. In later tests with the DFT code on ScAs and WSi₂, whose bands overlap by over 1 eV, it had the right signs, and missed their small coefficients by up to 7 μV/K. In our tests on 18 doped crystals with gaps under 1 eV in r²SCAN, it missed 76 measured coefficients by 24 μV/K in the median, and nine in ten by under 100."}, "notes": ["BoltzTraP2 interpolated the bands from 135 k-points that symmetry leaves distinct, and misses further points near the edges by about 1 meV.", "The undoped values hang on the gap, and the coefficient above all on the assumption that electrons and holes have the same relaxation time.", "Each mass is that of one parabolic band with as many holes and the same conductivity or Seebeck coefficient. Those are of the holes alone, and count the undoped crystal's own among them.", "While one sign of carrier conducts, the coefficient depends on how the relaxation time changes with energy, and not on its length. The second set of values has scattering in proportion to the density of states, which in doped crystals missed measurements by more, nearly always falling short, and sometimes had the wrong sign.", "Doping only moves the Fermi level in the static crystal's bands, which is crude at 10²¹ per cm³. Phonon drag and polarons are left out, and whether the crystal can be so doped or so heated isn't calculated."], "caution": "Some of these results are doubtful; see the notes after them.", "values": {"net_doping_per_cm3": [1e+18, 1e+19, 1e+20, 1e+21], "seebeck_coefficient_microvolt_per_K": {"300 K": [92, 126, 34, null], "600 K": [25, 73, 67, null], "900 K": [8, 29, 87, null]}, "seebeck_coefficient_with_scattering_by_density_of_states_microvolt_per_K": {"300 K": [183, 94, 17, null], "600 K": [132, 116, 36, null], "900 K": [109, 104, 55, null]}, "conductivity_over_relaxation_time_1e18_per_ohm_m_s": {"300 K": [0.34, 1.2, 10, null], "600 K": [2.0, 2.3, 9.8, null], "900 K": [4.8, 5.0, 10, null]}, "undoped_seebeck_coefficient_microvolt_per_K": {"300 K": 39, "600 K": 19, "900 K": 6}, "undoped_seebeck_coefficient_with_scattering_by_density_of_states_microvolt_per_K": {"300 K": 195, "600 K": 134, "900 K": 110}, "undoped_conductivity_over_relaxation_time_1e18_per_ohm_m_s": {"300 K": 0.31, "600 K": 1.9, "900 K": 4.7}, "undoped_carriers_of_each_sign_per_cm3": {"300 K": 1.9e+18, "600 K": 1.3e+19, "900 K": 3.5e+19}, "fermi_level_below_the_valence_band_top_eV": {"300 K": [0.0, 0.06, 0.31, null], "600 K": [0.05, 0.08, 0.3, null], "900 K": [0.12, 0.13, 0.29, null]}, "conductivity_mass_in_electron_masses": {"300 K": [0.24, 0.24, 0.28, null], "600 K": [0.26, 0.26, 0.29, null], "900 K": [0.27, 0.27, 0.29, null]}, "seebeck_mass_in_electron_masses": {"300 K": [0.23, 0.23, 0.25, null], "600 K": [0.24, 0.24, 0.25, null], "900 K": [0.25, 0.25, 0.25, null]}, "highest_power_factor_over_relaxation_time_1e10_W_per_m_K2_s": {"300 K": 1.9, "600 K": 4.7, "900 K": 8.2}, "doping_at_that_power_factor_per_cm3": {"300 K": 1e+19, "600 K": 6e+19, "900 K": 2e+20}, "seebeck_coefficient_at_that_power_factor_microvolt_per_K": {"300 K": 110, "600 K": 87, "900 K": 76}, "with_a_coefficient_of_at_least_100_microvolt_per_K": {"highest_power_factor_over_relaxation_time_1e10_W_per_m_K2_s": {"600 K": 4.4}, "doping_at_that_power_factor_per_cm3": {"600 K": 4e+19}, "seebeck_coefficient_at_that_power_factor_microvolt_per_K": {"600 K": 100}}, "gap_of_these_bands_eV": 0.09}, "structure": {"cell": {"a": 5.572}, "sites": [["La", "4a", 0, 0, 0], ["H", "4b", 0.5, 0.5, 0.5], ["H", "8c", 0.25, 0.25, 0.25]], "relaxed_in": "r²SCAN", "starting_structure": "a calculated one from the Materials Project"}, "ground_state": {"method": "r²SCAN", "program": "dft", "energy_above_hull_meV_per_atom": 0, "magnetic_order": "none"}, "notes_on_the_results": {"notes": ["The undoped crystal's own electrons and holes change the coefficient by 10 μV/K or more up to 10¹⁸ per cm³ at 300 K, up to 10¹⁹ at 600 K and up to 10²⁰ at 900 K, and the second set's often at heavier doping and lower temperature too. Those values hang on the gap, and on giving electrons and holes the same relaxation time. r²SCAN usually makes a gap too narrow. HSE06 gives these bands a gap of 0.21 eV.", "The bands have a gap of 0.09 eV, against a gap of 0.15 eV without spin–orbit coupling. A narrow gap or an overlap can change much with the method, and these results with it. r²SCAN puts empty f bands too low and filled ones too high, so these results would be unreliable if the narrow f bands of La lay near a band edge, which this calculation doesn't tell.", "Within 0.3 eV of their top, the valence bands have maxima at Γ (one valley).", "A null Seebeck coefficient at one doping is where the Fermi level would lie over 0.5 eV beyond the gap, which wasn't calculated.", "The highest power factor is sought among the dopings of 10¹⁷ to 10²¹ per cm³ that give the coefficient the carriers' own sign, and leave the Fermi level within 0.5 eV of the gap. At 600 and 900 K its coefficient is under 100 μV/K in size, so the carriers' own conduction of heat would leave a poor thermoelectric.", "The remaining notes are on the crystal's structure and ground state.", "In r²SCAN, a gap as narrow as this crystal's is often half the real one, or less."]}, "run_times": {"this_property": ["r²SCAN+SOC single point with band energies, 3 runs (4 atoms, 432 k-points): from 5 s (bands at 45 k-points) to 7 s (bands at 85 k-points) on 4 vCPUs (AMD EPYC), summing to 18 s.", "BoltzTraP2, band interpolation and Boltzmann transport (4 atoms, 6 bands, 135 irreducible k-points): 9 s on 4 vCPUs (AMD EPYC).", "BoltzTraP2, band interpolation and search for valleys (4 atoms, 6 bands, 135 irreducible k-points): 5 s on 4 vCPUs (AMD EPYC).", "Together these used 2.1 vCPU-minutes."]}}